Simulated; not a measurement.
{"series": "HfO2 with 2 Er on cation sites and 1 anion vacancy, in a cell of 32 formula units, as a (001) film", "what_changes": "the strain", "about": "These values are gathered from the members' own records, and the series may have further members that aren't given here. A pair of members is compared in the methods that have both. The methods disagree on it if two put it in opposite orders, each by more than any stated margin, and it's otherwise too close to tell if one is within that margin. Signs are counted likewise. A percentage is null where the mean size is within the margin. Agreement between methods doesn't show that they're right.", "quantities": [{"quantity": "the monoclinic (P2₁/c) phase's energy over that of the polar phase in the film's named orientation, in meV per formula unit", "methods_and_checks": ["DFT, from structures that the learned potential PET-MAD proposed. Each semilocal functional has its own relaxations, and any other method is a single point on those of r²SCAN+rVV10. A film is a bulk cell, strained from its own composition's stress-free polar phase. This phase takes its lowest orientation on that plane in r²SCAN+rVV10, while the polar one that it's set against isn't turned. The other methods mostly keep that orientation, which needn't be their lowest. The nearest checks against measurements follow, for r²SCAN+rVV10. The tetragonal phase's energy over the monoclinic's at 0 K, against the heats of that change in hot HfO2 and ZrO2: 28% too high on 2 values (mark 30%); the change is 98% off. This missed our marks. Whether the dopants with which one lab found a high remanent polarisation (Y, La, Sr, Ba, Nd, Sm and Er) favour polar over monoclinic HfO2, at 6.25%, more than those with a low one (Al, Ga, In, Mg, Co and Ni): 42 of 42 pairs go the right way. This met our marks. The order within either group wasn't tested. Which way HfO2's phases move with more Y, Sr, Ba, Mg or Ce, against experiment: 5 of 6 go the right way. This met our marks. The wrong one is Mg's."], "members": [{"member": "-2%", "r²SCAN+rVV10": -19.2, "r²SCAN": -36.1, "PBEsol": -34.9, "LDA": -22.7, "HSE06": -40.5}, {"member": "0%", "r²SCAN+rVV10": -26.1, "r²SCAN": -41.6, "PBEsol": -42.3, "LDA": -31.4, "HSE06": -46.7}, {"member": "2%", "r²SCAN+rVV10": -67.8, "r²SCAN": -85.6, "PBEsol": -83.2, "LDA": -72.6, "HSE06": -86.0}], "agreement": {"margin": 2.0, "all methods": {"on_each_member's_sign": {"agree": 3, "disagree": 0}, "on_each_pair's_order": {"agree": 3, "disagree": 0}}, "r²SCAN against r²SCAN+rVV10": {"on_each_member's_sign": {"agree": 3, "disagree": 0}, "on_each_pair's_order": {"agree": 3, "disagree": 0}, "mean_difference": -16.7, "mean_absolute_difference_as_percent_of_the_mean_size": 44.4, "mean_absolute_difference_in_changes_between_members_as_percent_of_their_mean_size": 4.7}, "PBEsol against r²SCAN+rVV10": {"on_each_member's_sign": {"agree": 3, "disagree": 0}, "on_each_pair's_order": {"agree": 3, "disagree": 0}, "mean_difference": -15.8, "mean_absolute_difference_as_percent_of_the_mean_size": 41.8, "mean_absolute_difference_in_changes_between_members_as_percent_of_their_mean_size": 1.6}, "LDA against r²SCAN+rVV10": {"on_each_member's_sign": {"agree": 3, "disagree": 0}, "on_each_pair's_order": {"agree": 3, "disagree": 0}, "mean_difference": -4.53, "mean_absolute_difference_as_percent_of_the_mean_size": 12.0, "mean_absolute_difference_in_changes_between_members_as_percent_of_their_mean_size": 3.7}, "HSE06 against r²SCAN+rVV10": {"on_each_member's_sign": {"agree": 3, "disagree": 0}, "on_each_pair's_order": {"agree": 3, "disagree": 0}, "mean_difference": -20.0, "mean_absolute_difference_as_percent_of_the_mean_size": 53.1, "mean_absolute_difference_in_changes_between_members_as_percent_of_their_mean_size": 6.4}}}, {"quantity": "the tetragonal (P4₂/nmc) phase's energy over that of the polar phase in the film's named orientation, in meV per formula unit", "methods_and_checks": ["DFT, from structures that the learned potential PET-MAD proposed. Each semilocal functional has its own relaxations, and any other method is a single point on those of r²SCAN+rVV10. A film is a bulk cell, strained from its own composition's stress-free polar phase. This phase takes its lowest orientation on that plane in r²SCAN+rVV10, while the polar one that it's set against isn't turned. The other methods mostly keep that orientation, which needn't be their lowest. The nearest checks against measurements follow, for r²SCAN+rVV10. The tetragonal phase's energy over the monoclinic's at 0 K, against the heats of that change in hot HfO2 and ZrO2: 28% too high on 2 values (mark 30%); the change is 98% off. This missed our marks. Whether the dopants with which one lab found a high remanent polarisation (Y, La, Sr, Ba, Nd, Sm and Er) favour polar over monoclinic HfO2, at 6.25%, more than those with a low one (Al, Ga, In, Mg, Co and Ni): 42 of 42 pairs go the right way. This met our marks. The order within either group wasn't tested. Which way HfO2's phases move with more Y, Sr, Ba, Mg or Ce, against experiment: 5 of 6 go the right way. This met our marks. The wrong one is Mg's."], "members": [{"member": "-2%", "r²SCAN+rVV10": 34.7, "r²SCAN": 40.5, "PBEsol": 30.7, "LDA": 17.1, "HSE06": 28.3}, {"member": "0%", "note": "Its own record lists a doubt. The cell that is listed as tetragonal is so only on average. It has distorted with the cell's own period, and only 42% of the Hf and Zr that could have eight bonds keep them. An undistorted tetragonal phase would lie higher.", "r²SCAN+rVV10": 48.3, "r²SCAN": 46.7, "PBEsol": 44.5, "LDA": 40.5, "HSE06": 43.5}, {"member": "2%", "note": "No value, as the tetragonal phase distorted past our own limits for counting it as that phase."}], "agreement": {"margin": 2.0, "all methods": {"on_each_member's_sign": {"agree": 2, "disagree": 0}, "on_each_pair's_order": {"agree": 1, "disagree": 0}}, "r²SCAN against r²SCAN+rVV10": {"on_each_member's_sign": {"agree": 2, "disagree": 0}, "on_each_pair's_order": {"agree": 1, "disagree": 0}, "mean_difference": 2.1, "mean_absolute_difference_as_percent_of_the_mean_size": 8.9, "mean_absolute_difference_in_changes_between_members_as_percent_of_their_mean_size": 54.4}, "PBEsol against r²SCAN+rVV10": {"on_each_member's_sign": {"agree": 2, "disagree": 0}, "on_each_pair's_order": {"agree": 1, "disagree": 0}, "mean_difference": -3.9, "mean_absolute_difference_as_percent_of_the_mean_size": 9.4, "mean_absolute_difference_in_changes_between_members_as_percent_of_their_mean_size": 1.5}, "LDA against r²SCAN+rVV10": {"on_each_member's_sign": {"agree": 2, "disagree": 0}, "on_each_pair's_order": {"agree": 1, "disagree": 0}, "mean_difference": -12.7, "mean_absolute_difference_as_percent_of_the_mean_size": 30.6, "mean_absolute_difference_in_changes_between_members_as_percent_of_their_mean_size": 72.1}, "HSE06 against r²SCAN+rVV10": {"on_each_member's_sign": {"agree": 2, "disagree": 0}, "on_each_pair's_order": {"agree": 1, "disagree": 0}, "mean_difference": -5.6, "mean_absolute_difference_as_percent_of_the_mean_size": 13.5, "mean_absolute_difference_in_changes_between_members_as_percent_of_their_mean_size": 11.8}}}, {"quantity": "the best-oriented polar phase's energy over that of the polar phase in the film's named orientation, in meV per formula unit", "methods_and_checks": ["DFT, from structures that the learned potential PET-MAD proposed. Each semilocal functional has its own relaxations, and any other method is a single point on those of r²SCAN+rVV10. A film is a bulk cell, strained from its own composition's stress-free polar phase. This phase takes its lowest orientation on that plane in r²SCAN+rVV10, while the polar one that it's set against isn't turned. The other methods mostly keep that orientation, which needn't be their lowest. The nearest checks against measurements follow, for r²SCAN+rVV10. The tetragonal phase's energy over the monoclinic's at 0 K, against the heats of that change in hot HfO2 and ZrO2: 28% too high on 2 values (mark 30%); the change is 98% off. This missed our marks. Whether the dopants with which one lab found a high remanent polarisation (Y, La, Sr, Ba, Nd, Sm and Er) favour polar over monoclinic HfO2, at 6.25%, more than those with a low one (Al, Ga, In, Mg, Co and Ni): 42 of 42 pairs go the right way. This met our marks. The order within either group wasn't tested. Which way HfO2's phases move with more Y, Sr, Ba, Mg or Ce, against experiment: 5 of 6 go the right way. This met our marks. The wrong one is Mg's."], "members": [{"member": "-2%", "r²SCAN+rVV10": -25.0, "r²SCAN": -23.8, "PBEsol": -23.8, "LDA": -25.2, "HSE06": -34.7}, {"member": "0%", "r²SCAN+rVV10": 0.0, "r²SCAN": 0.0, "PBEsol": 0.0, "LDA": 0.0, "HSE06": 0.0}, {"member": "2%", "r²SCAN+rVV10": -15.7, "r²SCAN": -15.6, "PBEsol": -14.4, "LDA": -14.4, "HSE06": -11.9}], "agreement": {"margin": 2.0, "all methods": {"on_each_member's_sign": {"agree": 2, "disagree": 0, "too_close_to_tell": 1}, "on_each_pair's_order": {"agree": 3, "disagree": 0}}, "r²SCAN against r²SCAN+rVV10": {"on_each_member's_sign": {"agree": 2, "disagree": 0, "too_close_to_tell": 1}, "on_each_pair's_order": {"agree": 3, "disagree": 0}, "mean_difference": 0.433, "mean_absolute_difference_as_percent_of_the_mean_size": 3.2, "mean_absolute_difference_in_changes_between_members_as_percent_of_their_mean_size": 4.8}, "PBEsol against r²SCAN+rVV10": {"on_each_member's_sign": {"agree": 2, "disagree": 0, "too_close_to_tell": 1}, "on_each_pair's_order": {"agree": 3, "disagree": 0}, "mean_difference": 0.833, "mean_absolute_difference_as_percent_of_the_mean_size": 6.1, "mean_absolute_difference_in_changes_between_members_as_percent_of_their_mean_size": 5.2}, "LDA against r²SCAN+rVV10": {"on_each_member's_sign": {"agree": 2, "disagree": 0, "too_close_to_tell": 1}, "on_each_pair's_order": {"agree": 3, "disagree": 0}, "mean_difference": 0.367, "mean_absolute_difference_as_percent_of_the_mean_size": 3.7, "mean_absolute_difference_in_changes_between_members_as_percent_of_their_mean_size": 6.0}, "HSE06 against r²SCAN+rVV10": {"on_each_member's_sign": {"agree": 2, "disagree": 0, "too_close_to_tell": 1}, "on_each_pair's_order": {"agree": 3, "disagree": 0}, "mean_difference": -1.97, "mean_absolute_difference_as_percent_of_the_mean_size": 33.2, "mean_absolute_difference_in_changes_between_members_as_percent_of_their_mean_size": 54.0}}}, {"quantity": "the polar phase's gap, in eV", "methods_and_checks": ["DFT, from structures that the learned potential PET-MAD proposed. Each semilocal functional has its own relaxations, and any other method is a single point on those of r²SCAN+rVV10. A film is a bulk cell, strained from its own composition's stress-free polar phase. The gap counts a defect's level. The nearest checks against measurements follow. The HSE06 gap, against a film of Hf0.5Zr0.5O2: 6% too high on 1 value (mark 10%). This met our marks."], "members": [{"member": "-2%", "r²SCAN+rVV10": 3.78, "r²SCAN": 3.87, "PBEsol": 3.38, "LDA": 3.33, "HSE06": 4.9}, {"member": "0%", "r²SCAN+rVV10": 3.81, "r²SCAN": 3.9, "PBEsol": 3.41, "LDA": 3.37, "HSE06": 4.93}, {"member": "2%", "r²SCAN+rVV10": 3.81, "r²SCAN": 3.92, "PBEsol": 3.43, "LDA": 3.37, "HSE06": 4.94}], "agreement": {"margin": 0.03, "all methods": {"on_each_member's_sign": {"agree": 3, "disagree": 0}, "on_each_pair's_order": {"agree": 0, "disagree": 0, "too_close_to_tell": 3}}, "r²SCAN against r²SCAN+rVV10": {"on_each_member's_sign": {"agree": 3, "disagree": 0}, "on_each_pair's_order": {"agree": 0, "disagree": 0, "too_close_to_tell": 3}, "mean_difference": 0.0967, "mean_absolute_difference_as_percent_of_the_mean_size": 2.5, "mean_absolute_difference_in_changes_between_members_as_percent_of_their_mean_size": null}, "PBEsol against r²SCAN+rVV10": {"on_each_member's_sign": {"agree": 3, "disagree": 0}, "on_each_pair's_order": {"agree": 0, "disagree": 0, "too_close_to_tell": 3}, "mean_difference": -0.393, "mean_absolute_difference_as_percent_of_the_mean_size": 10.4, "mean_absolute_difference_in_changes_between_members_as_percent_of_their_mean_size": null}, "LDA against r²SCAN+rVV10": {"on_each_member's_sign": {"agree": 3, "disagree": 0}, "on_each_pair's_order": {"agree": 0, "disagree": 0, "too_close_to_tell": 3}, "mean_difference": -0.443, "mean_absolute_difference_as_percent_of_the_mean_size": 11.7, "mean_absolute_difference_in_changes_between_members_as_percent_of_their_mean_size": null}, "HSE06 against r²SCAN+rVV10": {"on_each_member's_sign": {"agree": 3, "disagree": 0}, "on_each_pair's_order": {"agree": 0, "disagree": 0, "too_close_to_tell": 3}, "mean_difference": 1.12, "mean_absolute_difference_as_percent_of_the_mean_size": 29.6, "mean_absolute_difference_in_changes_between_members_as_percent_of_their_mean_size": null}}}, {"quantity": "the barrier to uniform reversal by the tetragonal structure, in meV per formula unit", "methods_and_checks": ["DFT, from structures that the learned potential PET-MAD proposed. Each semilocal functional has its own relaxations, and any other method is a single point on those of r²SCAN+rVV10. A film is a bulk cell, strained from its own composition's stress-free polar phase. A barrier is its top over the starting state, so it leaves out the larger climb from any lower structure on the way. Barriers have no measured values. The nearest checks against measurements follow, for r²SCAN+rVV10. The steepest slope of a uniform reversal's energy against its polarisation, on the route where it's least, against the coercive fields along c of (111) HfO2 films with Ce, Y or Zr: 7.7 times as large on 5 values (mark 50%). This missed our marks. Films switch by nuclei and moving walls."], "members": [{"member": "-2%", "r²SCAN+rVV10": 63.2, "r²SCAN": 63.3, "PBEsol": 57.6, "LDA": 54.7, "HSE06": 56.4}, {"member": "0%", "r²SCAN+rVV10": 70.6, "r²SCAN": 70.9, "PBEsol": 66.0, "LDA": 63.3, "HSE06": 66.7}, {"member": "2%", "note": "Its own record lists a doubt. In r²SCAN the band by the tetragonal structure falls into another phase, and has its top between two forms of that, so its top (48.8 meV per formula unit) isn't counted as this route's barrier. In PBEsol the band by the tetragonal structure falls into another phase, and has its top between two forms of that, so its top (50.7 meV per formula unit) isn't counted as this route's barrier.", "r²SCAN+rVV10": 58.8, "LDA": 60.6, "HSE06": 51.5}], "agreement": {"margin": 2.0, "all methods": {"on_each_member's_sign": {"agree": 3, "disagree": 0}, "on_each_pair's_order": {"agree": 2, "disagree": 1}}, "LDA against r²SCAN+rVV10": {"on_each_member's_sign": {"agree": 3, "disagree": 0}, "on_each_pair's_order": {"agree": 2, "disagree": 1}, "mean_difference": -4.67, "mean_absolute_difference_as_percent_of_the_mean_size": 9.1, "mean_absolute_difference_in_changes_between_members_as_percent_of_their_mean_size": 87.3}, "HSE06 against r²SCAN+rVV10": {"on_each_member's_sign": {"agree": 3, "disagree": 0}, "on_each_pair's_order": {"agree": 3, "disagree": 0}, "mean_difference": -6.0, "mean_absolute_difference_as_percent_of_the_mean_size": 9.3, "mean_absolute_difference_in_changes_between_members_as_percent_of_their_mean_size": 28.8}, "r²SCAN against r²SCAN+rVV10": {"on_each_member's_sign": {"agree": 2, "disagree": 0}, "on_each_pair's_order": {"agree": 1, "disagree": 0}, "mean_difference": 0.2, "mean_absolute_difference_as_percent_of_the_mean_size": 0.3, "mean_absolute_difference_in_changes_between_members_as_percent_of_their_mean_size": 2.7}, "PBEsol against r²SCAN+rVV10": {"on_each_member's_sign": {"agree": 2, "disagree": 0}, "on_each_pair's_order": {"agree": 1, "disagree": 0}, "mean_difference": -5.1, "mean_absolute_difference_as_percent_of_the_mean_size": 7.6, "mean_absolute_difference_in_changes_between_members_as_percent_of_their_mean_size": 13.5}}}, {"quantity": "the barrier to uniform reversal across the cation planes, in meV per formula unit", "methods_and_checks": ["DFT, from structures that the learned potential PET-MAD proposed. Each semilocal functional has its own relaxations, and any other method is a single point on those of r²SCAN+rVV10. A film is a bulk cell, strained from its own composition's stress-free polar phase. A barrier is its top over the starting state, so it leaves out the larger climb from any lower structure on the way. Barriers have no measured values. The nearest checks against measurements follow, for r²SCAN+rVV10. The steepest slope of a uniform reversal's energy against its polarisation, on the route where it's least, against the coercive fields along c of (111) HfO2 films with Ce, Y or Zr: 7.7 times as large on 5 values (mark 50%). This missed our marks. Films switch by nuclei and moving walls."], "members": [{"member": "-2%", "r²SCAN+rVV10": 145.0, "r²SCAN": 156.1, "PBEsol": 143.0, "LDA": 141.0, "HSE06": 163.8}, {"member": "0%", "r²SCAN+rVV10": 167.1, "r²SCAN": 179.0, "PBEsol": 167.7, "LDA": 165.5, "HSE06": 194.6}, {"member": "2%", "r²SCAN+rVV10": 168.0, "r²SCAN": 186.2, "PBEsol": 168.5, "LDA": 158.0, "HSE06": 202.8}], "agreement": {"margin": 2.0, "all methods": {"on_each_member's_sign": {"agree": 3, "disagree": 0}, "on_each_pair's_order": {"agree": 2, "disagree": 1}}, "r²SCAN against r²SCAN+rVV10": {"on_each_member's_sign": {"agree": 3, "disagree": 0}, "on_each_pair's_order": {"agree": 2, "disagree": 0, "too_close_to_tell": 1}, "mean_difference": 13.7, "mean_absolute_difference_as_percent_of_the_mean_size": 8.6, "mean_absolute_difference_in_changes_between_members_as_percent_of_their_mean_size": 30.9}, "PBEsol against r²SCAN+rVV10": {"on_each_member's_sign": {"agree": 3, "disagree": 0}, "on_each_pair's_order": {"agree": 2, "disagree": 0, "too_close_to_tell": 1}, "mean_difference": -0.3, "mean_absolute_difference_as_percent_of_the_mean_size": 0.6, "mean_absolute_difference_in_changes_between_members_as_percent_of_their_mean_size": 11.3}, "LDA against r²SCAN+rVV10": {"on_each_member's_sign": {"agree": 3, "disagree": 0}, "on_each_pair's_order": {"agree": 2, "disagree": 0, "too_close_to_tell": 1}, "mean_difference": -5.2, "mean_absolute_difference_as_percent_of_the_mean_size": 3.2, "mean_absolute_difference_in_changes_between_members_as_percent_of_their_mean_size": 36.5}, "HSE06 against r²SCAN+rVV10": {"on_each_member's_sign": {"agree": 3, "disagree": 0}, "on_each_pair's_order": {"agree": 2, "disagree": 0, "too_close_to_tell": 1}, "mean_difference": 27.0, "mean_absolute_difference_as_percent_of_the_mean_size": 16.9, "mean_absolute_difference_in_changes_between_members_as_percent_of_their_mean_size": 69.6}}}, {"quantity": "the barrier on the lowest free path found, in meV per formula unit", "methods_and_checks": ["DFT, from structures that the learned potential PET-MAD proposed. Each semilocal functional has its own relaxations, and any other method is a single point on those of r²SCAN+rVV10. A film is a bulk cell, strained from its own composition's stress-free polar phase. A barrier is its top over the starting state, so it leaves out the larger climb from any lower structure on the way. On a free path the rows of atoms needn't reverse in step, so its barrier depends on the cell's size. The main method is r²SCAN+rVV10. The other methods have only the saddle that is highest in the main one. Barriers have no measured values. The nearest checks against measurements follow, for r²SCAN+rVV10. The steepest slope of a uniform reversal's energy against its polarisation, on the route where it's least, against the coercive fields along c of (111) HfO2 films with Ce, Y or Zr: 7.7 times as large on 5 values (mark 50%). This missed our marks. Films switch by nuclei and moving walls."], "members": [{"member": "-2%", "note": "Its own record lists a doubt. In PET-MAD the free path passes through a structure 38 meV per formula unit below both polar states. The barrier that is given counts from the start, and the climb out of that structure is larger.", "r²SCAN+rVV10": 30.0, "r²SCAN": 29.2, "PBEsol": 27.8, "LDA": 31.1, "HSE06": 31.1}, {"member": "0%", "note": "Its own record lists a doubt. In PET-MAD the free path passes through a structure 40 meV per formula unit below both polar states. The barrier that is given counts from the start, and the climb out of that structure is larger.", "r²SCAN+rVV10": 34.1, "r²SCAN": 33.3, "PBEsol": 31.0, "LDA": 33.8, "HSE06": 34.9}, {"member": "2%", "note": "Its rows are in step at its top. Its own record lists a doubt. In PET-MAD the free path passes through a structure 75 meV per formula unit below both polar states. The barrier that is given counts from the start, and the climb out of that structure is larger. The structure found as the free path's top lies no higher than an end of its path in HSE06 (-2.2 meV per formula unit), so it's no top there, and isn't given as a barrier. r²SCAN+rVV10 found no saddle near the free path's top, which was only relaxed across PET-MAD's path, and wasn't relaxed in other functionals. The free path's top lies at 0.31 eV a cell in PET-MAD and 0.28 in r²SCAN+rVV10, where an atom has moved 0.76 Å from the path. So the search is a poor guide here, and it wasn't tested that this saddle still joins the two states.", "r²SCAN+rVV10": 8.9}], "agreement": {"margin": 2.0, "all methods": {"on_each_member's_sign": {"agree": 2, "disagree": 0}, "on_each_pair's_order": {"agree": 1, "disagree": 0}}, "r²SCAN against r²SCAN+rVV10": {"on_each_member's_sign": {"agree": 2, "disagree": 0}, "on_each_pair's_order": {"agree": 1, "disagree": 0}, "mean_difference": -0.8, "mean_absolute_difference_as_percent_of_the_mean_size": 2.5, "mean_absolute_difference_in_changes_between_members_as_percent_of_their_mean_size": 0.0}, "PBEsol against r²SCAN+rVV10": {"on_each_member's_sign": {"agree": 2, "disagree": 0}, "on_each_pair's_order": {"agree": 1, "disagree": 0}, "mean_difference": -2.65, "mean_absolute_difference_as_percent_of_the_mean_size": 8.3, "mean_absolute_difference_in_changes_between_members_as_percent_of_their_mean_size": 22.0}, "LDA against r²SCAN+rVV10": {"on_each_member's_sign": {"agree": 2, "disagree": 0}, "on_each_pair's_order": {"agree": 1, "disagree": 0}, "mean_difference": 0.4, "mean_absolute_difference_as_percent_of_the_mean_size": 2.2, "mean_absolute_difference_in_changes_between_members_as_percent_of_their_mean_size": 34.1}, "HSE06 against r²SCAN+rVV10": {"on_each_member's_sign": {"agree": 2, "disagree": 0}, "on_each_pair's_order": {"agree": 1, "disagree": 0}, "mean_difference": 0.95, "mean_absolute_difference_as_percent_of_the_mean_size": 3.0, "mean_absolute_difference_in_changes_between_members_as_percent_of_their_mean_size": 7.3}}}, {"quantity": "the polarisation that reverses by the tetragonal structure, in μC/cm²", "methods_and_checks": ["DFT, from structures that the learned potential PET-MAD proposed. Each semilocal functional has its own relaxations, and any other method is a single point on those of r²SCAN+rVV10. A film is a bulk cell, strained from its own composition's stress-free polar phase. The nearest checks against measurements follow, for r²SCAN+rVV10. The polarisation by the tetragonal route, against spontaneous ones inferred from Y-doped HfO2 films: 12% off on 3 values (mark 20%). This met our marks. That polarisation, against √3 times the remanent one of (111) HfO2 films with Ce, Y or Zr: 2.1 times as large on 5 values (mark 20%); the changes are 46% off; 2 of 2 go the right way. This missed our marks. A remanent value counts only the part of a film that is polar and switches."], "members": [{"member": "-2%", "r²SCAN+rVV10": 54.8, "r²SCAN": 53.4, "PBEsol": 55.0, "LDA": 56.6}, {"member": "0%", "r²SCAN+rVV10": 49.3, "r²SCAN": 47.6, "PBEsol": 49.7, "LDA": 52.0}, {"member": "2%", "r²SCAN+rVV10": 42.6, "r²SCAN": 40.0, "PBEsol": 43.2, "LDA": 46.7}], "agreement": {"margin": 0.3, "all methods": {"on_each_member's_sign": {"agree": 3, "disagree": 0}, "on_each_pair's_order": {"agree": 3, "disagree": 0}}, "r²SCAN against r²SCAN+rVV10": {"on_each_member's_sign": {"agree": 3, "disagree": 0}, "on_each_pair's_order": {"agree": 3, "disagree": 0}, "mean_difference": -1.9, "mean_absolute_difference_as_percent_of_the_mean_size": 3.9, "mean_absolute_difference_in_changes_between_members_as_percent_of_their_mean_size": 9.8}, "PBEsol against r²SCAN+rVV10": {"on_each_member's_sign": {"agree": 3, "disagree": 0}, "on_each_pair's_order": {"agree": 3, "disagree": 0}, "mean_difference": 0.4, "mean_absolute_difference_as_percent_of_the_mean_size": 0.8, "mean_absolute_difference_in_changes_between_members_as_percent_of_their_mean_size": 3.3}, "LDA against r²SCAN+rVV10": {"on_each_member's_sign": {"agree": 3, "disagree": 0}, "on_each_pair's_order": {"agree": 3, "disagree": 0}, "mean_difference": 2.87, "mean_absolute_difference_as_percent_of_the_mean_size": 5.9, "mean_absolute_difference_in_changes_between_members_as_percent_of_their_mean_size": 18.9}}}, {"quantity": "the polarisation that reverses across the cation planes, in μC/cm²", "methods_and_checks": ["DFT, from structures that the learned potential PET-MAD proposed. Each semilocal functional has its own relaxations, and any other method is a single point on those of r²SCAN+rVV10. A film is a bulk cell, strained from its own composition's stress-free polar phase. The nearest checks against measurements follow, for r²SCAN+rVV10. The polarisation by the tetragonal route, against spontaneous ones inferred from Y-doped HfO2 films: 12% off on 3 values (mark 20%). This met our marks. That polarisation, against √3 times the remanent one of (111) HfO2 films with Ce, Y or Zr: 2.1 times as large on 5 values (mark 20%); the changes are 46% off; 2 of 2 go the right way. This missed our marks. A remanent value counts only the part of a film that is polar and switches."], "members": [{"member": "-2%", "r²SCAN+rVV10": 66.6, "r²SCAN": 67.4, "PBEsol": 66.6, "LDA": 67.2}, {"member": "0%", "r²SCAN+rVV10": 67.3, "r²SCAN": 68.5, "PBEsol": 67.1, "LDA": 66.9}, {"member": "2%", "r²SCAN+rVV10": 69.7, "r²SCAN": 71.7, "PBEsol": 69.2, "LDA": 67.6}], "agreement": {"margin": 0.3, "all methods": {"on_each_member's_sign": {"agree": 3, "disagree": 0}, "on_each_pair's_order": {"agree": 2, "disagree": 0, "too_close_to_tell": 1}}, "r²SCAN against r²SCAN+rVV10": {"on_each_member's_sign": {"agree": 3, "disagree": 0}, "on_each_pair's_order": {"agree": 3, "disagree": 0}, "mean_difference": 1.33, "mean_absolute_difference_as_percent_of_the_mean_size": 2.0, "mean_absolute_difference_in_changes_between_members_as_percent_of_their_mean_size": 38.7}, "PBEsol against r²SCAN+rVV10": {"on_each_member's_sign": {"agree": 3, "disagree": 0}, "on_each_pair's_order": {"agree": 3, "disagree": 0}, "mean_difference": -0.233, "mean_absolute_difference_as_percent_of_the_mean_size": 0.3, "mean_absolute_difference_in_changes_between_members_as_percent_of_their_mean_size": 16.1}, "LDA against r²SCAN+rVV10": {"on_each_member's_sign": {"agree": 3, "disagree": 0}, "on_each_pair's_order": {"agree": 2, "disagree": 0, "too_close_to_tell": 1}, "mean_difference": -0.633, "mean_absolute_difference_as_percent_of_the_mean_size": 1.5, "mean_absolute_difference_in_changes_between_members_as_percent_of_their_mean_size": 87.1}}}]}